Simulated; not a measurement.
{"series": "Ions by the loss of X from Mg(SiMe3)X, in the gas", "what_changes": "the ligand X", "about": "These values are gathered from the members' own records, and the series may have further members that aren't given here. A pair of members is compared in the methods that have both. The methods disagree on it if two put it in opposite orders, each by more than any stated margin, and it's otherwise too close to tell if one is within that margin. Signs are counted likewise. A percentage is null where the mean size is within the margin. Agreement between methods doesn't show that they're right.", "quantities": [{"quantity": "the threshold at 0 K of dissociative attachment, with the electron on what is lost, in eV", "methods_and_checks": ["A threshold is the least energy that an electron has to bring for the parts at rest, with no barrier or resonance calculated, and a negative one means that the step gives out energy. Single points in PySCF, in a triple-zeta basis with diffuse functions (quadruple zeta for CCSD(T)), on ωB97X-D3(BJ) structures, with a shared spin–orbit shift and, unless the value is vertical, zero-point energy. A member may never have been made. Each ion has the lowest form that any start reached. Other isomers weren't searched for, and may lie lower. Thresholds of attachment aren't checked against measurements."], "members": [{"member": "e⁻ + MgCp(SiMe3) → Mg(SiMe3) + Cp⁻ (X = Cp)", "ωB97M-V": 1.89, "PBE0-D3(BJ)": 1.76, "r²SCAN-D4": 1.79, "B2GP-PLYP-D3(BJ)": 1.81}, {"member": "e⁻ + Mg(SiMe3)2 → Mg(SiMe3) + SiMe3⁻ (X = SiMe3, trimethylsilyl)", "ωB97M-V": 1.45, "PBE0-D3(BJ)": 1.45, "r²SCAN-D4": 1.37, "B2GP-PLYP-D3(BJ)": 1.47}, {"member": "e⁻ + Mg(SiMe3)Cl → Mg(SiMe3) + Cl⁻ (X = Cl)", "ωB97M-V": 1.37, "PBE0-D3(BJ)": 1.23, "r²SCAN-D4": 1.26, "B2GP-PLYP-D3(BJ)": 1.31, "CCSD(T)": 1.39}], "agreement": {"margin": 0.05, "all methods": {"on_each_member's_sign": {"agree": 3, "disagree": 0}, "on_each_pair's_order": {"agree": 3, "disagree": 0}}, "PBE0-D3(BJ) against ωB97M-V": {"on_each_member's_sign": {"agree": 3, "disagree": 0}, "on_each_pair's_order": {"agree": 3, "disagree": 0}, "mean_difference": -0.09, "mean_absolute_difference_as_percent_of_the_mean_size": 5.7, "mean_absolute_difference_in_changes_between_members_as_percent_of_their_mean_size": 26.9}, "r²SCAN-D4 against ωB97M-V": {"on_each_member's_sign": {"agree": 3, "disagree": 0}, "on_each_pair's_order": {"agree": 3, "disagree": 0}, "mean_difference": -0.0967, "mean_absolute_difference_as_percent_of_the_mean_size": 6.2, "mean_absolute_difference_in_changes_between_members_as_percent_of_their_mean_size": 5.8}, "B2GP-PLYP-D3(BJ) against ωB97M-V": {"on_each_member's_sign": {"agree": 3, "disagree": 0}, "on_each_pair's_order": {"agree": 3, "disagree": 0}, "mean_difference": -0.04, "mean_absolute_difference_as_percent_of_the_mean_size": 3.4, "mean_absolute_difference_in_changes_between_members_as_percent_of_their_mean_size": 19.2}}}, {"quantity": "the threshold at 0 K of dissociative ionisation, in eV", "methods_and_checks": ["A threshold is the least energy that an electron has to bring for the parts at rest, with no barrier or resonance calculated, and a negative one means that the step gives out energy. Single points in PySCF, in a triple-zeta basis with diffuse functions (quadruple zeta for CCSD(T)), on ωB97X-D3(BJ) structures, with a shared spin–orbit shift and, unless the value is vertical, zero-point energy. A member may never have been made. Each ion has the lowest form that any start reached. Other isomers weren't searched for, and may lie lower. The check that follows covers only the members that are marked as within it. On 16 measured thresholds of dissociative ionisation (of halomethanes, three hydrides and three carbonyls), ωB97M-V is off by a mean of 0.25 eV (2.1%), which passes the limit of 3% that was set beforehand, as do its trends."], "members": [{"member": "e⁻ + MgCp(SiMe3) → Mg(SiMe3)⁺ + Cp + 2 e⁻ (X = Cp)", "ωB97M-V": 9.3, "PBE0-D3(BJ)": 9.29, "r²SCAN-D4": 9.34, "B2GP-PLYP-D3(BJ)": 9.36}, {"member": "e⁻ + Mg(SiMe3)2 → Mg(SiMe3)⁺ + SiMe3 + 2 e⁻ (X = SiMe3, trimethylsilyl)", "ωB97M-V": 8.0, "PBE0-D3(BJ)": 7.96, "r²SCAN-D4": 7.92, "B2GP-PLYP-D3(BJ)": 7.96}, {"member": "e⁻ + Mg(SiMe3)Cl → Mg(SiMe3)⁺ + Cl + 2 e⁻ (X = Cl)", "ωB97M-V": 10.59, "PBE0-D3(BJ)": 10.56, "r²SCAN-D4": 10.7, "B2GP-PLYP-D3(BJ)": 10.54, "CCSD(T)": 10.69}], "agreement": {"margin": 0.05, "all methods": {"on_each_member's_sign": {"agree": 3, "disagree": 0}, "on_each_pair's_order": {"agree": 3, "disagree": 0}}, "PBE0-D3(BJ) against ωB97M-V": {"on_each_member's_sign": {"agree": 3, "disagree": 0}, "on_each_pair's_order": {"agree": 3, "disagree": 0}, "mean_difference": -0.0267, "mean_absolute_difference_as_percent_of_the_mean_size": 0.3, "mean_absolute_difference_in_changes_between_members_as_percent_of_their_mean_size": 1.2}, "r²SCAN-D4 against ωB97M-V": {"on_each_member's_sign": {"agree": 3, "disagree": 0}, "on_each_pair's_order": {"agree": 3, "disagree": 0}, "mean_difference": 0.0233, "mean_absolute_difference_as_percent_of_the_mean_size": 0.8, "mean_absolute_difference_in_changes_between_members_as_percent_of_their_mean_size": 7.3}, "B2GP-PLYP-D3(BJ) against ωB97M-V": {"on_each_member's_sign": {"agree": 3, "disagree": 0}, "on_each_pair's_order": {"agree": 3, "disagree": 0}, "mean_difference": -0.01, "mean_absolute_difference_as_percent_of_the_mean_size": 0.5, "mean_absolute_difference_in_changes_between_members_as_percent_of_their_mean_size": 4.2}}}, {"quantity": "the threshold at 0 K of dissociative attachment, with the electron on what remains, in eV", "methods_and_checks": ["A threshold is the least energy that an electron has to bring for the parts at rest, with no barrier or resonance calculated, and a negative one means that the step gives out energy. Single points in PySCF, in a triple-zeta basis with diffuse functions (quadruple zeta for CCSD(T)), on ωB97X-D3(BJ) structures, with a shared spin–orbit shift and, unless the value is vertical, zero-point energy. A member may never have been made. Each ion has the lowest form that any start reached. Other isomers weren't searched for, and may lie lower. Thresholds of attachment aren't checked against measurements."], "members": [{"member": "e⁻ + MgCp(SiMe3) → Mg(SiMe3)⁻ + Cp (X = Cp)", "ωB97M-V": 2.71, "PBE0-D3(BJ)": 2.63, "r²SCAN-D4": 2.67, "B2GP-PLYP-D3(BJ)": 2.79}, {"member": "e⁻ + Mg(SiMe3)2 → Mg(SiMe3)⁻ + SiMe3 (X = SiMe3, trimethylsilyl)", "ωB97M-V": 1.41, "PBE0-D3(BJ)": 1.3, "r²SCAN-D4": 1.25, "B2GP-PLYP-D3(BJ)": 1.39}, {"member": "e⁻ + Mg(SiMe3)Cl → Mg(SiMe3)⁻ + Cl (X = Cl)", "ωB97M-V": 3.99, "PBE0-D3(BJ)": 3.89, "r²SCAN-D4": 4.03, "B2GP-PLYP-D3(BJ)": 3.97, "CCSD(T)": 3.86}], "agreement": {"margin": 0.05, "all methods": {"on_each_member's_sign": {"agree": 3, "disagree": 0}, "on_each_pair's_order": {"agree": 3, "disagree": 0}}, "PBE0-D3(BJ) against ωB97M-V": {"on_each_member's_sign": {"agree": 3, "disagree": 0}, "on_each_pair's_order": {"agree": 3, "disagree": 0}, "mean_difference": -0.0967, "mean_absolute_difference_as_percent_of_the_mean_size": 3.6, "mean_absolute_difference_in_changes_between_members_as_percent_of_their_mean_size": 1.2}, "r²SCAN-D4 against ωB97M-V": {"on_each_member's_sign": {"agree": 3, "disagree": 0}, "on_each_pair's_order": {"agree": 3, "disagree": 0}, "mean_difference": -0.0533, "mean_absolute_difference_as_percent_of_the_mean_size": 3.0, "mean_absolute_difference_in_changes_between_members_as_percent_of_their_mean_size": 7.8}, "B2GP-PLYP-D3(BJ) against ωB97M-V": {"on_each_member's_sign": {"agree": 3, "disagree": 0}, "on_each_pair's_order": {"agree": 3, "disagree": 0}, "mean_difference": 0.0133, "mean_absolute_difference_as_percent_of_the_mean_size": 1.5, "mean_absolute_difference_in_changes_between_members_as_percent_of_their_mean_size": 3.9}}}]}